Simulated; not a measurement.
{"formula": "NaPu2Te3", "space_group": "Immm", "property": "band gap", "method": {"name": "HSE06, without phonons or spin–orbit coupling", "program": "dft"}, "notes": ["HSE06 exaggerates a metal's splitting of the spins, and can make a half-metal of one that really has no such gap, or no moments.", "The calculation keeps the crystal's symmetry, so it could miss a gap that needs orbitals or charges to order, or atoms to pair.", "The remaining notes are on the crystal's structure and ground state.", "A partly filled 5f shell has several states in r²SCAN, and a calculation can end in one that is up to 0.1 eV per atom above the lowest, with another gap and another ranking of the magnetic orders. In our tests, r²SCAN's volumes for metals with moments on plutonium ran from 6% too small to 10% too large.", "The ground state's moments on plutonium are the spins alone, without the orbital moments that spin–orbit coupling brings. The real moments on plutonium, and their order, may be quite different, and in many such metals they vanish.", "DFT can miss strong correlation in the 5f bands of plutonium, so the real states at the Fermi level may be quite different.", "r²SCAN+rVV10 can give a metal moments that are too large, or that the real one lacks, and can choose the wrong order."], "caution": "Some of these results are doubtful; see the notes after them.", "structure": {"cell": {"a": 4.543, "b": 6.357, "c": 13.5}, "sites": [["Na", "2a", 0, 0, 0], ["Pu", "4i", 0, 0, 0.3365], ["Te", "2d", 0.5, 0, 0.5], ["Te", "4j", 0.5, 0, 0.1718]], "relaxed_in": "r²SCAN+rVV10", "starting_structure": "a calculated one, made by putting other elements into a structure from the Materials Project or the Crystallography Open Database and relaxing it with the learned potential PET-OMat"}, "values": {"band_gap_eV": 0.0, "gap_of_one_spin_eV": 2.41}, "ground_state": {"method": "r²SCAN+rVV10", "program": "dft", "energy_above_hull_meV_per_atom": 0, "band_gap_eV": 0.0, "band_gap_with_spin_orbit_eV": 0.0, "magnetic_order": "ferromagnetic"}, "notes_on_the_results": {"notes": ["The bands touch, cross or nearly do, so any gap is under 0.05 eV.", "The band edges aren't followed once the gap has closed, so how far the bands overlap or have crossed is unknown.", "It is a half-metal in HSE06: the minority spin has a gap of 2.41 eV, with the Fermi level about 2.0 eV above the gap's lower edge.", "In r²SCAN+rVV10 it is a half-metal too.", "The remaining notes are on the crystal's structure and ground state.", "Spin–orbit coupling takes the ground state's density of states at the Fermi level from 0.95 to 1.18 per eV per atom. So large a change may come from a sharp peak, and is then unreliable."], "on_the_method": {"known_error": "In our tests HSE06 and r²SCAN disagreed on which magnets are half-metals, as on Co₂MnSi and Co₂FeSi, and we have no test of one spin's gap against measurement."}}, "run_times": {"this_property": ["HSE06 single point with band energies, 2 runs (6 atoms, 72 k-points, bands at 4 k-points, spin-polarised): 5.2 to 33 min each on 16 vCPUs (Intel Xeon).", "PBEsol+U single point, 3 runs (6 atoms, 16 k-points, spin-polarised): 9 to 18 s each on 4 vCPUs (Intel Xeon), summing to 39 s.", "PBEsol+U search for the lowest filling of the orbitals (6 atoms, 16 k-points, spin-polarised, light settings): 5.2 min on 4 vCPUs (Intel Xeon).", "Together these used 11 vCPU-hours."]}}